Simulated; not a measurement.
{"fragment": "Co(CH3CH(CH3)NCHCNCH(CH3)CH3)(iPr-dad)", "formula": "CoC16H31N4", "abbreviations": {"iPr-dad": "1,4-diisopropyl-1,4-diazabutadiene, C8H16N2"}, "face": "CoSi₂(110)", "about": "Part of a network of reactions for the thermal atomic layer deposition of CoSi2 on itself. The slab was cut from the crystal at rev-vdW-DF2's lattice (a = 5.349 Å), and is 7.6 Å thick, with its lowest 60% of atoms held and Co and Si outermost. In rev-vdW-DF2 its surface energy is 16% above that of the lowest face that was tried, (111), at chemical potentials midway between those of the film's equilibria with its two neighbouring solids. In rev-vdW-DF2's tests of this slab with Cl, CO and an adatom, a finer k-mesh than the energies' moved an energy of adsorption by up to 0.03 eV (1.8%), a wider cell (where the site was the same) by 0.02 eV (1.3%), and more held layers by 0.03 eV (1.8%), where the percentages are of those energies' mean size.", "method": "Plane-wave PAW DFT. rev-vdW-DF2 made the structures and vibrations, from starts that learned potentials proposed, and r²SCAN+rVV10, optB88-vdW and RPBE are single points on those structures. optB88-vdW is close kin to rev-vdW-DF2, so their agreement shows little, and RPBE has no dispersion, so it binds large fragments too weakly. A star marks what is adsorbed. Each fragment is alone in its cell on a clean face, where a film that grows is crowded and rough. Energies are electronic, with no zero-point energy unless they say so. The slab is Co40Si80, with its lowest 72 atoms held, in a cell of 1.62 nm² by 27.5 Å, with a dipole correction. Its k-mesh is 2×2 shifted for structures and 2×2 shifted for energies, which are extrapolated from a Gaussian smearing of 0.2 eV. Each energy had a search for lower electronic states. rev-vdW-DF2's also tested for a magnet, and the other methods have spin only where it found one. Free molecules and solids were relaxed in rev-vdW-DF2 too, in cells and meshes of their own, and each method has one cutoff for them and the slab. Atoms count as bonded within 1.22 times the sum of their covalent radii plus 0.1 Å, and hollows of different stacking aren't told apart. Wavenumbers are with the slab held still, so by the reduced mass the stretch of a bond to one of its atoms is too low, by up to about half where that atom is much the lighter.", "search": "The learned potential PET-MAD relaxed 112 starts, which were made by docking it at random sites. It then tried 96 changes to the lowest. Another learned potential relaxed 144 more starts. DFT relaxed 6 of the proposed structures. Its state came from none of those searches' starts, but from a second search or a saddle's descent.", "known_errors": ["Against 9 binding energies of H, O and small molecules on Ru, Rh and Ir, derived from measurements, the mean absolute error was 0.33 eV (29% of the mean size) in rev-vdW-DF2, 0.49 (43%) in r²SCAN+rVV10, 0.33 (29%) in optB88-vdW and 0.29 (25%) in RPBE. In rev-vdW-DF2, all of them were too strong. RPBE's error is mostly that of NH₃ and two alkanes, which it binds too weakly or not at all. In rev-vdW-DF2, 7 differences between them of over 0.2 eV (0.61 on average) were 25% off, and 100% had the right sign. So rev-vdW-DF2 missed our pass mark (0.2 eV and 25%, with differences under 50% off and 85% right in sign). Trends between faces are barely tested. No measured case had a halogen, a precursor or a large ligand, or was on Mo or a compound.", "In all 26 whole reactions that were checked against tabulated enthalpies (of metal halides, carbonyls and RuO₄), all four methods put the way from the gaseous precursor to the film too far uphill, by a mean 1.6 to 1.9 eV a molecule (47% to 57% of the mean size). Their spread doesn't show this error, and how it's shared among the steps is unknown.", "A random 75 early fragments were searched again, about three times as hard and from another seed. In rev-vdW-DF2 that found a state over 0.1 eV lower (3% of a mean formation energy) in 6 of them, by at most 0.8 eV. The larger ones among them had had about 50 to 65 starts on PET-MAD, where later ones have 112."], "first_starts_that_became_something_else_on_PET-MAD": {"Co(CH3CH(CH3)NCHCNCH(CH3)CH3)2* + H*": 4, "Co(cyclo[C(CNCH(CH3)2)CH(NCH(CH3)2)N(CH(CH3)2)CH(NCH(CH3)2)])* + H*": 1, "Co(CH3CH(CH3)NCCNCH(CH3)CH3)(iPr-dad)* + H*": 1}, "formation_energy_eV": {"reaction": "Co(solid) + 16 CH4(g) + 4 NH3(g) → Co(CH3CH(CH3)NCHCNCH(CH3)CH3)(iPr-dad)* + 22.5 H2(g)", "rev-vdW-DF2": 12.61, "r²SCAN+rVV10": 14.39, "optB88-vdW": 12.22, "RPBE": 19.58, "range": "7.36 eV, 50% of their mean size (2.17 eV without RPBE)", "signs": "agree"}, "in_rev-vdW-DF2": {"bonded": "Co to 2 Co and 2 Si; N to 1 Co (×2); N to 1 Si (×2); C to 1 Si", "bonds_to_the_slab_Å": {"Co1–Si(s)": [2.16, 2.39], "Co1–Co(s)": [2.51, 2.53], "N12–Co(s)": [2.06], "N17–Si(s)": [1.9], "N38–Si(s)": [1.86], "C39–Si(s)": [1.89], "N42–Co(s)": [2.02]}, "own_bonds_Å": {"C2–C6": 1.52, "C6–C8": 1.53, "Co1–N12": 1.88, "C6–N12": 1.48, "Co1–C13": 2.05, "N12–C13": 1.4, "C13–C15": 1.41, "C15–N17": 1.34, "N17–C18": 1.49, "C18–C20": 1.53, "C18–C24": 1.52, "C28–C32": 1.53, "C32–C34": 1.53, "C32–N38": 1.49, "N38–C39": 1.34, "Co1–C40": 2.17, "C39–C40": 1.41, "Co1–N42": 1.92, "C40–N42": 1.39, "N42–C43": 1.49, "C43–C45": 1.53, "C43–C49": 1.53}, "bader_charge_e": -2.1, "bader_charges_e": {"Co1": 0.26, "C2": 0.02, "C6": 0.35, "C8": 0.01, "N12": -1.02, "C13": 0.21, "C15": 0.47, "N17": -1.35, "C18": 0.32, "C20": 0.02, "C24": 0.02, "C28": 0.01, "C32": 0.34, "C34": 0.01, "N38": -1.38, "C39": -0.11, "C40": 0.27, "N42": -1.02, "C43": 0.33, "C45": 0.01, "C49": 0.02}, "work_function_eV": {"clean": 5.1, "with_it": 3.47}, "d_band_centre_of_the_bonded_atoms_when_clean_eV": -1.15, "largest_move_of_a_slab_atom_Å": 0.34, "poses_and_their_eV_above_it_on_the_structures_mesh": [["Co to 2 Co and 2 Si; N to 1 Co (×2); N to 1 Si (×2); C to 1 Si", 0.0], ["Co to 2 Co and 2 Si; N to 1 Si (×2); N to 1 Co (×2); C to 1 Si", 0.33], ["Co to 2 Co and 2 Si; N to 2 Si; N to 1 Co; N to 1 Si; C to 1 Co and 1 Si", 0.46], ["Co to 1 Co and 1 Si; N to 1 Co; C to 1 Si; N to 1 Si (×2); C to 1 Co and 1 Si", 0.49], ["Co to 1 Si; N to 1 Co (×2); C to 1 Co and 1 Si (×3); N to 1 Si (×2)", 0.49], ["Co to 1 Co and 1 Si; N to 1 Si (×2); C to 1 Si (×2); C to 1 Co; N to 1 Co and 1 Si", 0.75]], "structure_Å": "Co1 0.00 0.00 1.66; C2 2.63 1.35 3.56; H3 2.55 0.26 3.41; H4 3.35 1.74 2.82; H5 3.03 1.54 4.57; C6 1.28 2.02 3.39; H7 0.59 1.63 4.17; C8 1.38 3.54 3.56; H9 2.09 3.97 2.83; H10 0.40 4.03 3.39; H11 1.72 3.79 4.57; N12 0.69 1.69 2.07; C13 -0.67 1.93 1.83; H14 -0.88 2.57 0.95; C15 -1.81 1.70 2.62; H16 -1.78 1.49 3.69; N17 -3.01 1.79 2.01; C18 -4.23 1.78 2.86; H19 -5.07 1.78 2.14; C20 -4.32 3.06 3.70; H21 -3.50 3.10 4.44; H22 -4.25 3.94 3.05; H23 -5.27 3.09 4.24; C24 -4.36 0.51 3.70; H25 -4.31 -0.38 3.06; H26 -5.33 0.51 4.21; H27 -3.58 0.44 4.47; C28 5.04 -1.85 3.18; H29 5.75 -2.32 2.47; H30 5.06 -0.76 2.99; H31 5.41 -2.04 4.20; C32 3.63 -2.41 3.03; H33 3.00 -1.89 3.77; C34 3.56 -3.91 3.31; H35 3.90 -4.12 4.33; H36 2.53 -4.29 3.18; H37 4.21 -4.47 2.61; N38 3.05 -2.08 1.70; C39 1.75 -1.80 1.57; C40 0.73 -1.83 2.55; H41 0.93 -2.07 3.60; N42 -0.59 -1.77 2.13; C43 -1.62 -2.09 3.16; H44 -2.56 -1.70 2.75; C45 -1.75 -3.60 3.35; H46 -2.50 -3.82 4.13; H47 -0.79 -4.04 3.67; H48 -2.07 -4.11 2.43; C49 -1.35 -1.43 4.52; H50 -0.56 -1.95 5.08; H51 -1.05 -0.38 4.41; H52 -2.26 -1.47 5.13; Co(s) -0.94 -1.80 0.14; Co(s) 1.36 1.46 0.14; Si(s) 1.28 -1.01 -0.09; Si(s) -0.89 0.45 -0.26; Si(s) -3.29 2.06 0.15; Si(s) 3.77 -2.44 0.02"}, "run_times": ["a search for a fragment's poses with the learned potential PET-MAD (172 atoms): 2,412 s on 16 vCPUs (Intel Xeon).", "relaxations with a learned potential, and not DFT (172 atoms): 47 s on one shared H100.", "rev-vdW-DF2 relaxation of a slab, 7 runs (120 to 172 atoms): 55 to 1,478 s each on 16 vCPUs (AMD EPYC, Intel Xeon).", "rev-vdW-DF2 single point on a slab, with a search for lower electronic states, 3 runs (120 to 172 atoms): 70 to 412 s each on 16 vCPUs (AMD EPYC, Intel Xeon).", "r²SCAN+rVV10 single point on a slab, with a search for lower electronic states, 2 runs (120 to 172 atoms): 239 to 284 s each on 16 vCPUs (AMD EPYC, Intel Xeon).", "optB88-vdW single point on a slab, with a search for lower electronic states, 2 runs (120 to 172 atoms): 33 to 107 s each on 16 vCPUs (AMD EPYC).", "RPBE single point on a slab, with a search for lower electronic states, 2 runs (120 to 172 atoms): 49 to 184 s each on 16 vCPUs (AMD EPYC, Intel Xeon).", "rev-vdW-DF2 force constants of an adsorbate by finite differences in the DFT code, 9 runs (172 atoms): 809 to 1,406 s each on 16 vCPUs (AMD EPYC, Intel Xeon)."]}